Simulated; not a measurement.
{"formula": "LaMgInGe2", "space_group": "P3m1", "property": "relaxed structure and formation energy", "method": {"name": "r²SCAN", "program": "dft", "known_error": "On alloys and other crystals with few anions or none in our tests, it missed measured formation enthalpies by 0.05 eV per atom and volumes by 1.5% on average. Its competing phases and elements may have used one too. Put on one zero, their energies agreed within 0.13 meV per atom in nine of ten, but about one magnetic run in fifty ended in another state."}, "notes": ["A learned potential took the relaxation's first steps, and DFT finished it. No distortion of lower symmetry was looked for, except any that an order of spins or orbitals brings, so the crystal may be unstable against one.", "The hull is built from a list of measured and predicted phases of these elements, in the same method. Most of those were relaxed by a learned potential and then loosely by DFT, which in a few left the potential's cell as it was.", "A label such as Ge1 counts that element's sites, in the structure's order.", "Our list of phases has no other structure of this formula, so none was compared."], "caution": "Some of these results are doubtful; see the notes after them.", "values": {"formation_energy_eV_per_atom": -0.623, "energy_above_hull_meV_per_atom": 0, "cohesive_energy_eV_per_atom": 3.78, "band_gap_eV": 0.07, "gap_is_direct": false, "least_direct_gap_eV": 0.39, "density_g_per_cm3": 5.57, "volume_Å3_per_atom": 25.23, "magnetic_order": "none", "dimensions_of_bonding": 3, "is_polar": true, "nearest_neighbours_Å": {"Mg–Ge": 2.71, "In–Ge": 2.76, "La–Ge": 3.13}, "neighbours": {"La": "6 Ge at 3.13 Å and 3 Mg at 3.66 Å", "Mg": "4 Ge (3 at 2.71 and 1 at 2.92 Å), 3 In at 3.23 Å and 3 La at 3.66 Å", "In": "4 Ge at 2.76 Å and 3 Mg at 3.23 Å", "Ge1": "3 In at 2.76 Å, 1 Mg at 2.92 Å and 3 La at 3.13 Å", "Ge2": "3 Mg at 2.71 Å, 1 In at 2.76 Å and 3 La at 3.13 Å"}, "shortest_distances_of_other_pairs_Å": {"La–In": 3.77}, "lowest_mixture_of_other_formulas": [{"formula": "La2MgGe6", "space_group": "C2/m", "share_of_atoms": 0.323, "formation_energy_eV_per_atom": -0.582, "structure_is_by_analogy": true}, {"formula": "LaIn3", "space_group": "P6_3/mmc", "share_of_atoms": 0.267, "formation_energy_eV_per_atom": -0.598, "structure_is_by_analogy": true}, {"formula": "Mg2Ge", "space_group": "Fm-3m", "share_of_atoms": 0.246, "formation_energy_eV_per_atom": -0.351, "structure_is_from": "the Materials Project"}, {"formula": "La3Ge5", "space_group": "Fdd2", "share_of_atoms": 0.164, "formation_energy_eV_per_atom": -0.855, "structure_is_from": "the Materials Project"}], "energy_above_that_mixture_meV_per_atom": -49}, "structure": {"cell": {"a": 4.474, "c": 7.275}, "sites": [["La", "1a", 0, 0, 0], ["Mg", "1b", "1/3", "2/3", 0.356], ["In", "1c", "2/3", "1/3", 0.6221], ["Ge", "1b", "1/3", "2/3", 0.7571], ["Ge", "1c", "2/3", "1/3", 0.2433]], "relaxed_in": "r²SCAN", "before_relaxation": {"source": "a guess, made by putting other elements into another crystal's structure, and relaxing or resizing it with learned potentials", "space_group": "P3m1", "cell": {"a": 4.471, "c": 7.314}, "sites": [["La", "1a", 0, 0, 0], ["Mg", "1b", "1/3", "2/3", 0.356], ["In", "1c", "2/3", "1/3", 0.6156], ["Ge", "1b", "1/3", "2/3", 0.7497], ["Ge", "1c", "2/3", "1/3", 0.2361]]}}, "notes_on_the_results": {"notes": ["With a gap as narrow as this crystal's, r²SCAN can put the wrong valley lowest, as it does in Ge.", "The formation energy is relative to double hcp La, hcp Mg, tetragonal In and diamond Ge.", "The relaxed crystal is itself among the listed phases, one built by analogy with a form of YMgAlGe₂.", "No moments survive from a start with parallel spins.", "The band gap is indirect, from Γ to L. The least direct gap lies at Γ.", "In r²SCAN, a gap as narrow as this crystal's is often half the real one, or less."]}, "run_times": {"relaxation_and_ground_state": ["The learned potential PET-MAD, first guess at the structure, which DFT may not use (5 atoms): 10 s on 4 vCPUs (Intel Xeon).", "r²SCAN single point, 5 runs (5 atoms): from 8 s (288 k-points, light settings) to 15 s (847 k-points) on 4 vCPUs (AMD EPYC), summing to 62 s.", "r²SCAN relaxation (5 atoms, 196 k-points, 6 steps): 17 s on 4 vCPUs (AMD EPYC).", "r²SCAN single point with band energies, 3 runs (5 atoms, 450 k-points): from 14 s (bands at 35 k-points) to 30 s (bands at 238 k-points) on 4 vCPUs (AMD EPYC), summing to 58 s.", "Together these used 9.8 vCPU-minutes."]}}